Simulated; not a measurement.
{"formula": "Mg4Pd3Ag", "space_group": "R-3m", "property": "plasma frequency and Fermi velocity", "method": {"name": "r²SCAN", "program": "The DFT code and BoltzTraP2 26.3.1", "known_error": "In our tests on 28 metals, its plasma frequencies missed the measured ones by 13% in the median and were mostly too high, most of all in the magnets Fe and FeSn, at 1.7 and 2.6 times the measured."}, "notes": ["BoltzTraP2 interpolated the bands from 396 irreducible k-points. The sums over the Fermi surface are at 300 K, without spin–orbit coupling. The plasma frequency is Drude's, unscreened. All electrons are taken to have one mean free path λ, which isn't calculated. Correlations that make electrons heavier are left out."], "structure": {"cell": {"a": 4.511, "c": 22.14}, "sites": [["Mg", "6c", 0, 0, 0.1222], ["Mg", "6c", 0, 0, 0.3724], ["Pd", "3a", 0, 0, 0], ["Pd", "6c", 0, 0, 0.2491], ["Ag", "3b", 0, 0, 0.5]], "relaxed_in": "r²SCAN", "starting_structure": "a calculated one from the Alexandria database"}, "values": {"plasma_frequency_eV": 7.54, "rms_fermi_velocity_1e5_m_per_s": 10.3, "resistivity_times_mean_free_path_1e-16_ohm_m2": 9.18, "lowest_plasma_frequency_eV": 7.27, "highest_plasma_frequency_eV": 7.67, "resistivity_times_mean_free_path_along_best_axis_1e-16_ohm_m2": 8.96, "resistivity_times_mean_free_path_along_worst_axis_1e-16_ohm_m2": 9.67}, "ground_state": {"method": "r²SCAN", "program": "dft", "energy_above_hull_meV_per_atom": 7, "magnetic_order": "none"}, "notes_on_the_results": {"notes": ["The plasma frequency is 7.67 eV in the ab plane and 7.27 along c, with a root mean square of 7.54. On their own k-mesh, these sums have 0.33 states per eV and atom at the Fermi level.", "The resistivity times λ is 8.96 × 10⁻¹⁶ Ω m² in the ab plane and 9.67 along c, with a harmonic mean of 9.18."]}, "run_times": {"this_property": ["r²SCAN single point with band energies, 2 runs (8 atoms, 392 k-points): 11 s (bands at 58 k-points) and 17 s (bands at 169 k-points) on 4 vCPUs (AMD EPYC).", "r²SCAN single point with band energies, 3 runs (8 atoms, 392 k-points): from 11 s to 13 s (both of those: bands at 320 k-points) on 16 vCPUs (AMD EPYC), summing to 36 s.", "BoltzTraP2, band interpolation and Boltzmann transport, 3 runs (8 atoms, 5 bands): from 14 s (58 irreducible k-points) to 17 s (396 irreducible k-points) on 4 vCPUs (AMD EPYC), summing to 45 s.", "Together these used 14 vCPU-minutes."]}}